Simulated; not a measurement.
{"formula": "CaCdI4", "space_group": "C2/m", "property": "refractive index and optical absorption", "method": {"name": "r²SCAN with spin–orbit coupling, by independent particles, with the shift that would give HSE06's gap without the coupling, and without excitons, local fields or phonons", "program": "dft", "known_error": "In our tests it missed 15 measured gaps of compounds of Tl, Pb or Bi by 0.4 eV on average, mostly too low, and eight refractive indices were 4% too high."}, "notes": ["Each transition is smeared by 0.1 eV, which limits how well an onset is placed.", "Local fields would lower the index and the absorption most for light polarised perpendicular to its layers. In our tests on four layered semiconductors, that index less the one within the layers was 0.2 to 0.6 too high, so a large birefringence may be half the real one, and a small one many times too small or of the wrong sign.", "The onsets share the error of HSE06's gap. In our tests on 31 oxides and halides of Zn, Cd, Ga, In, Ge, Sn or Sb, HSE06's gap was nearly always narrower than the measured one, by 0.55 eV on average.", "The remaining notes are on the crystal's structure and ground state.", "The gap of a halide in r²SCAN+rVV10 is typically 25 to 35% too narrow, by our tests.", "With spin–orbit coupling a gap in r²SCAN+rVV10 is usually too narrow, so it needn't be nearer the real one than the gap without."], "structure": {"cell": {"a": 15.834, "b": 4.347, "c": 7.547, "beta": 118.46}, "sites": [["Ca", "2a", 0, 0, 0], ["Cd", "2d", 0, 0.5, 0.5], ["I", "4i", 0.125, 0, 0.469], ["I", "4i", 0.3731, 0, 0.05]], "relaxed_in": "r²SCAN+rVV10", "starting_structure": "a calculated one from the Alexandria database"}, "values": {"refractive_index_at_long_wavelengths": 2.09, "electronic_permittivity": 4.38, "refractive_index_at_589_nm": 2.19, "refractive_index_at_589_nm_by_polarisation": {"nearly perpendicular to the bc plane": 2.16, "at 5° from c": 2.2, "along b": 2.2}, "birefringence_at_long_wavelengths": 0.032, "birefringence_at_589_nm": 0.038, "abbe_number": 15, "onset_of_direct_absorption_at_1_per_μm_eV": 3.11, "onset_above_band_gap_eV": 0.09, "onset_of_direct_absorption_at_10_per_μm_eV": 3.87, "direct_absorption_at_589_nm_per_μm": 0, "efficiency_of_an_ideal_solar_cell_0.5_μm_thick_by_direct_absorption_percent": 3.5}, "ground_state": {"method": "r²SCAN+rVV10", "program": "dft", "energy_above_hull_meV_per_atom": 13, "magnetic_order": "none"}, "notes_on_the_results": {"notes": ["Every transition is moved up by 0.49 eV, which without the coupling would make the least direct gap 3.32 eV, as in HSE06. The coupling narrows r²SCAN's least direct gap by 0.30 eV, to 2.53 eV, which the shift makes 3.02 eV. It narrows r²SCAN's band gap by 0.30 eV, and the same change turns the 3.32 eV in HSE06 into 3.02 eV.", "The polarisations' onsets lie close together: their spread, from where one reaches 1 per μm to where all do, is 0.08 eV.", "Up to 10 eV, the mean ε₂, smoothed by 0.1 eV, has a peak of 7.4 at 6.6 eV.", "Sunlight (AM1.5G) offers 1.7 mA/cm² above the band gap of 3.02 eV, of which a film 500 nm thick on a mirror, with no reflection at its front, absorbs 1.4. With only the radiative loss of a perfect absorber with that gap, a film's efficiency would be 3.5%.", "Without the coupling, by the same functional and shift, absorption would reach 1 per μm at 3.42 eV, which is 0.10 eV above its band gap of 3.32 eV; the spread between polarisations would be 0.11 eV; the index at 589 nm would be 2.17; the Abbe number would be 16.5; a film's efficiency would be 1.7%."]}, "run_times": {"this_property": ["r²SCAN single point, 2 runs (6 atoms): 9 s (48 k-points) and 23 s (200 k-points) on 4 vCPUs (Intel Xeon).", "r²SCAN single point with band energies, 2 runs (6 atoms, 48 k-points): 10 s (bands at 13 k-points) and 27 s (bands at 91 k-points) on 4 vCPUs (Intel Xeon).", "HSE06 single point with band energies (6 atoms, 48 k-points, bands at 4 k-points): 22 s on 16 vCPUs (Intel Xeon).", "r²SCAN+SOC single point with band energies (6 atoms, 48 k-points, with a search for the band edges over many further k-points): 12 s on 16 vCPUs (Intel Xeon).", "r²SCAN+SOC single point with independent-particle optics (6 atoms, 72 k-points, 1,944-point k-mesh for the optics, 186 bands): 8.5 min on 16 vCPUs (Intel Xeon).", "r²SCAN single point with independent-particle optics (6 atoms, 72 k-points, 1,944-point k-mesh for the optics, 93 bands): 38 s on 16 vCPUs (Intel Xeon).", "r²SCAN single point with independent-particle optics (6 atoms, 80 k-points, 93 bands, k·p interpolation between the k-points): 62 s on 4 vCPUs (Intel Xeon).", "Together these used 2.7 vCPU-hours."]}}